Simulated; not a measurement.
{"formula": "Li8As2Po", "space_group": "Immm", "property": "relaxed structure and formation energy", "method": {"name": "r²SCAN", "program": "our DFT code", "known_error": "On compounds other than oxides and halides in our tests, it missed measured formation enthalpies by 0.06 eV per atom and volumes by 1.6% on average."}, "notes": ["A learned potential took the relaxation's first steps, and DFT finished it. No distortion of lower symmetry was looked for, except any that an order of spins or orbitals brings, so the crystal may be unstable against one.", "The values with spin–orbit coupling rest on a further run, with no atom moved. All the others leave it out. In our tests on six compounds, our DFT code and VASP differed by 0.01 eV per atom on average in the coupling's effect on the formation energy.", "The hull is built from a list of measured and predicted phases of these elements, in the same method. Most of those were relaxed by a learned potential and then loosely by DFT, which in a few left the potential's cell as it was.", "Without spin–orbit coupling, which lowers free atoms of Tl, Pb, Bi and Po, the cohesive energy is too high.", "The density takes Po's mass number as 209.", "A label such as Li1 counts that element's sites, in the structure's order.", "Our list of phases has no other structure of this formula, so none was compared.", "Nearly all the compounds of Po from which the hull is built are copies of like elements' compounds, so a missing competing phase is likelier than usual.", "Polonium has no stable isotope, so this crystal is radioactive.", "Without spin–orbit coupling, the gap in r²SCAN of a compound of Pb, Bi or Po can be far wider than the real one, as it is in PbTe and Bi₂Te₃.", "With spin–orbit coupling a gap in r²SCAN is usually too narrow, so it needn't be nearer the real one than the gap without."], "values": {"formation_energy_eV_per_atom": -0.837, "energy_above_hull_meV_per_atom": 36, "cohesive_energy_eV_per_atom": 2.7, "band_gap_eV": 1.54, "gap_is_direct": false, "least_direct_gap_eV": 1.83, "density_g_per_cm3": 3.67, "volume_Å3_per_atom": 17.06, "magnetic_order": "none", "formation_energy_with_spin_orbit_eV_per_atom": -0.813, "band_gap_with_spin_orbit_eV": 1.36, "least_direct_gap_with_spin_orbit_eV": 1.84, "dimensions_of_bonding": 3, "is_polar": false, "nearest_neighbours_Å": {"Li–Li": 2.54, "Li–As": 2.61, "Li–Po": 2.87}, "neighbours": {"Li1": "7 Li (1 at 2.54, 2 at 3.02 and 4 at 3.12 Å), 2 As at 2.69 Å and 2 Po at 2.94 Å", "Li2": "8 Li (2 at 2.57, 4 at 2.83 and 2 at 3.02 Å), 2 As at 2.95 Å and 2 Po at 3.16 Å [2 more As at 3.24 Å]", "Li3": "8 Li at 2.57 to 3.12 Å, 3 As (2 at 2.61 and 1 at 2.73 Å) and 1 Po at 2.87 Å", "As": "10 Li at 2.61 to 2.95 Å", "Po": "12 Li (4 at 2.87, 4 at 2.94 and 4 at 3.16 Å) [cuboctahedron]"}, "lowest_mixture_of_other_formulas": [{"formula": "Li3As", "space_group": "P6_3/mmc", "share_of_atoms": 0.727, "formation_energy_eV_per_atom": -0.823, "structure_is_from": "the Materials Project"}, {"formula": "Li2Po", "space_group": "Fm-3m", "share_of_atoms": 0.273, "formation_energy_eV_per_atom": -1.007, "structure_is_by_analogy": true}], "energy_above_that_mixture_meV_per_atom": 36}, "structure": {"cell": {"a": 4.358, "b": 6.475, "c": 13.299}, "sites": [["Li", "4g", 0, 0.3038, 0], ["Li", "4i", 0, 0, 0.172], ["Li", "8l", 0, 0.2217, 0.3323], ["As", "4j", 0.5, 0, 0.3214], ["Po", "2b", 0, 0.5, 0.5]], "relaxed_in": "r²SCAN", "before_relaxation": {"source": "a guess, made by putting other elements into another crystal's structure, with its cell estimated from like compounds, by learned potentials and a fit to DFT's volumes", "space_group": "Immm", "cell": {"a": 4.365, "b": 6.42, "c": 13.303}, "sites": [["Li", "4g", 0, 0.3055, 0], ["Li", "4i", 0, 0, 0.1722], ["Li", "8l", 0, 0.2215, 0.3313], ["As", "4j", 0.5, 0, 0.3217], ["Po", "2b", 0, 0.5, 0.5]]}}, "notes_on_the_results": {"notes": ["Through its 2 As, Li1 shares an edge with 1 Li, and corners with 16 Li (Li–As–Li 72 to 167°). Through its 2 As, Li2 shares edges with 2 Li, and corners with 14 Li (Li–As–Li 60 to 131°). Through its 3 As, Li3 shares edges with 4 Li, and corners with 19 Li (Li–As–Li 60 to 174°). That count leaves out Po.", "The formation energy is relative to bcc Li, black As (not its usual form) and simple cubic Po.", "The relaxed crystal is itself among the listed phases, one built by analogy with a form of Li₈As₂Te.", "No moments survive from a start with parallel spins.", "The band gap is indirect, from Γ to the zone-boundary point k = (0.5, 0, 0.5). The least direct gap lies at the zone-boundary point k = (0, 0, 1). Here k is in the reciprocal axes of the conventional cell."]}, "run_times": {"relaxation_and_ground_state": ["The learned potential PET-MAD, first guess at the structure, which DFT may not use (11 atoms): 15 s on 4 vCPUs (AMD EPYC).", "Our DFT code, r²SCAN single point, 3 runs (11 atoms): from 7 s (45 k-points) to 27 s (48 k-points, spin-polarised) on 4 vCPUs (Intel Xeon), summing to 48 s.", "Our DFT code, r²SCAN relaxation (11 atoms, 48 k-points, 5 steps): 39 s on 4 vCPUs (Intel Xeon).", "Our DFT code, r²SCAN single point with band energies, 2 runs (11 atoms, 48 k-points): 9 s (bands at 24 k-points) and 17 s (bands at 78 k-points) on 4 vCPUs (Intel Xeon).", "Our DFT code, r²SCAN+SOC single point with band energies, 2 runs (11 atoms, 45 k-points): 13 s (bands at 10 k-points) and 98 s (with a search for the band edges over many further k-points) on 16 vCPUs (Intel Xeon).", "Together these used 38 vCPU-minutes."]}}